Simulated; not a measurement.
{"formula": "HgCr2S4", "space_group": "Fd-3m", "property": "orbital make-up of the electronic states", "method": {"name": "r²SCAN, with Löwdin's projections of the states", "program": "our DFT code", "known_error": "In our tests on 61 crystals, our DFT code and VASP agreed within 0.05 eV on a centre and 1 point on a share nine times in ten, but another choice of orbitals often changes a share by 10 to 60% of itself, and typically moves a centre by 0.1 eV, or by 0.3 for an early metal's d and 0.7 for a metal's p."}, "notes": ["Our DFT code projects the states on free atoms' orbitals, made orthogonal by Löwdin's method, and our own script averages over energy, so counts and shares are approximate.", "A shell's centre is the mean energy of the middle 80% of its filled states, over all its element's atoms, and its marks are the means around their 10% and 90% points. Its count includes its share of the bonds, so a formally empty shell has one too.", "Energies are from the valence-band top, and states are counted down to −17 eV. A shell may have gaps between its marks, so its centre is a mean and needn't be a level. Weight in a distant band can pull a mark far out, and the centre too.", "The shares of the highest filled and the lowest empty state are means over any states that are degenerate with them. Those within 0.3 eV can differ, since a flatter band nearby can outweigh that state.", "These states are calculated without spin–orbit coupling, which would split Hg 5d.", "The remaining notes are on the crystal's structure and ground state.", "r²SCAN can choose the wrong magnetic order, or give one to a crystal that really has none."], "caution": "Some of these results are doubtful; see the notes after them.", "structure": {"origin_choice": 2, "cell": {"a": 10.295}, "sites": [["Hg", "8a", 0.125, 0.125, 0.125], ["Cr", "16d", 0.5, 0.5, 0.5], ["S", "32e", 0.2658, 0.2658, 0.2658]], "relaxed_in": "r²SCAN", "starting_structure": "a calculated one from the Materials Project"}, "values": {"filled_shells": {"Hg 5d": {"electrons_per_atom": 9.9, "centre_eV": -6.7, "lower_mark_eV": -7.1, "upper_mark_eV": -4.7}, "Cr 3d": {"electrons_per_atom": 4.7, "centre_eV": -2.08, "lower_mark_eV": -5.2, "upper_mark_eV": -0.8}, "S 3p": {"electrons_per_atom": 4.8, "centre_eV": -2.89, "lower_mark_eV": -5.6, "upper_mark_eV": -0.9}}, "shares_within_0.3_eV_of_the_valence_band_top_percent": {"S 3p": 69, "Cr 3d": 24, "Hg 5d": 3, "the rest": 3}, "shares_within_0.3_eV_of_the_conduction_band_bottom_percent": {"Cr 3d": 41, "S 3p": 14, "Hg 5d": 1, "the rest": 44}, "shares_of_the_highest_filled_state_percent": {"S 3p": 83, "Cr 3d": 9, "Hg 5d": 5, "the rest": 3}, "shares_of_the_lowest_empty_state_percent": {"Cr 3d": 43, "S 3p": 3, "the rest": 53}, "other_spins_edge_below_the_valence_band_top_eV": 0.08, "other_spins_edge_above_the_conduction_band_bottom_eV": 0.95, "top_and_bottom_have_opposite_spins": true}, "ground_state": {"method": "r²SCAN", "program": "our DFT code", "energy_above_hull_meV_per_atom": 0, "magnetic_order": "ferromagnetic"}, "notes_on_the_results": {"notes": ["At the conduction-band bottom the band is so light that few k-points lie near it, so the shares within 0.3 eV of it may be off by 10 points.", "The rest of the states lies in shells that aren't named, such as most elements' outer s, or in no orbital, as between the atoms. At the conduction-band bottom it is so large that the named shells are a poor description. Most metals' empty p shells aren't projected on, so their neighbours' counts and shares take in part of that weight.", "The remaining notes are on the crystal's structure and ground state.", "The gap depends on the magnetic order: on the k-points of the final runs in r²SCAN, an order with opposed spins at +12.2 meV per Cr has a gap about 0.8 eV wider than the given order's.", "Without a U, the gap in r²SCAN of a compound with moments on an open d shell can be several times too narrow."]}, "run_times": {"this_property": ["Our DFT code, r²SCAN single point with density of states (14 atoms, 5×5×5 k-mesh, 10×10×10 k-mesh for the density of states, spin-polarised): 22 s on 16 vCPUs (AMD EPYC)."]}}